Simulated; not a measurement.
{"formula": "Rb6SrCl8", "space_group": "Fm-3m", "property": "effective masses", "method": {"name": "r²SCAN+rVV10 without spin–orbit coupling or phonons, as the bare bands' conductivity masses, averaged over each edge's carriers at 300 K", "program": "The DFT code and BoltzTraP2 26.3.1", "known_error": "We have no test on bands as narrow as its holes', whose masses depend strongly on the functional, and whose real carriers often hop as small polarons, while in our tests the electrons' masses of 12 semiconductors were 8% off HSE06's."}, "notes": ["The distance to the next band is the least at one k-point, among the states within 0.1 eV of the edge.", "Spin–orbit coupling splits a degenerate valence top, and in our tests on nine cubic crystals made the holes' density-of-states mass 1.8 times lighter.", "The remaining notes are on the crystal's structure and ground state.", "The gap of a halide in r²SCAN+rVV10 is typically 25 to 35% too narrow, by our tests."], "structure": {"cell": {"a": 13.05}, "sites": [["Rb", "24d", 0, 0.25, 0.25], ["Sr", "4a", 0, 0, 0], ["Cl", "8c", 0.25, 0.25, 0.25], ["Cl", "24e", 0.2214, 0, 0]], "relaxed_in": "r²SCAN+rVV10", "starting_structure": "a calculated one from the Alexandria database"}, "values": {"electron_mass_mₑ": 0.47, "electron_density_of_states_mass_mₑ": 0.46, "effective_density_of_conduction_states_at_300_K_per_cm3": 7.9e+18, "conduction_bottom_at": "Γ", "distance_to_the_next_conduction_band_eV": 1.02, "hole_mass_mₑ": 8.0, "hole_density_of_states_mass_mₑ": 14, "effective_density_of_valence_states_at_300_K_per_cm3": 1.3e+21, "valence_top_at": "Γ", "distance_to_the_next_valence_band_eV": 0.0}, "ground_state": {"method": "r²SCAN+rVV10", "program": "dft", "energy_above_hull_meV_per_atom": 24, "magnetic_order": "none"}, "notes_on_the_results": {"notes": ["Three bands meet at the valence top, to within 5 meV."]}, "run_times": {"this_property": ["r²SCAN+rVV10 single point with band energies (15 atoms, 16 k-points, bands at 10 k-points): 13 s on 4 vCPUs (AMD EPYC).", "r²SCAN+rVV10 single point with band energies, 4 runs (15 atoms, 16 k-points): from 12 s (bands at 36 k-points) to 30 s (bands at 320 k-points) on 16 vCPUs (AMD EPYC), summing to 84 s.", "BoltzTraP2, band interpolation and Boltzmann transport (15 atoms, 18 bands, 82 irreducible k-points): 6 s on 4 vCPUs (AMD EPYC).", "Together these used 24 vCPU-minutes."]}}